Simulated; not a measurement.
{"formula": "ZnSnSb2", "space_group": "I-42d", "property": "self-trapping of a carrier as a small polaron", "of": {"carrier": "electron"}, "method": {"name": "r²SCAN+rVV10 supercell at one k-point, searched from several distortions in PBEsol, with the carrier's self-interaction avoided by taking its energy from an orbital of the distorted, neutral cell and its forces from a run with a twentieth of it", "program": "VASP 6.6.1, with our DFT code for the permittivities", "known_error": "In 34 cases in oxides and halides, of which only three were free holes, it agreed with measurement on whether a carrier traps itself."}, "notes": ["A starting distortion around a single atom was calculated for Sn and Zn, and for no other element.", "The values leave out spin–orbit coupling.", "The remaining notes are on the crystal's structure and ground state.", "With spin–orbit coupling a gap in r²SCAN+rVV10 is usually too narrow, so it needn't be nearer the real one than the gap without."], "caution": "The crystal's structure or ground state is in some doubt; see the notes after the results.", "structure": {"cell": {"a": 6.277, "c": 12.607}, "sites": [["Zn", "4a", 0, 0, 0], ["Sn", "4b", 0, 0, 0.5], ["Sb", "8d", 0.2234, 0.25, 0.125]], "relaxed_in": "r²SCAN+rVV10", "starting_structure": "a calculated one from the Materials Project"}, "values": {"trapping_energy_eV": 0.0}, "ground_state": {"method": "r²SCAN+rVV10", "program": "our DFT code", "energy_above_hull_meV_per_atom": 0, "magnetic_order": "none"}, "notes_on_the_results": {"notes": ["The supercell has 48 atoms, and its images lie 11.8 Å apart. In that cell, at one mean-value k-point, away from Γ, VASP relaxed two starting distortions with PBEsol, in which none bound the electron, and then the likeliest of them with r²SCAN+rVV10. In r²SCAN+rVV10, at that k-point, the undistorted cell's lowest empty orbital is 51% on Sb, 34% on Sn and 16% on Zn, counting only what lies within spheres about the atoms, which would miss much of it if it is s-like.", "No self-trapped electron was found. From the likeliest starting structure it spread too far to count as localised in both functionals, even when the forces that it exerts on the atoms were artificially increased. So the trapping energy is given as 0. A large polaron, wider than the cell, isn't ruled out.", "The remaining notes are on the crystal's structure and ground state.", "In r²SCAN+rVV10, a gap as narrow as this crystal's is often half the real one, or less."]}, "run_times": {"this_property": ["Our DFT code, r²SCAN single point, 2 runs (8 atoms): 7 s (36 k-points) and 10 s (147 k-points) on 4 vCPUs (AMD EPYC).", "Our DFT code, r²SCAN single point with band energies, 4 runs (8 atoms, 5×5×5 k-mesh): from 11 s (bands at 10 k-points) to 23 s (bands at 61 k-points) on 4 vCPUs (AMD EPYC), summing to 58 s.", "Our DFT code, r²SCAN DFPT permittivity and Born charges with their ground state (8 atoms, 32 k-points): 4.1 min on 4 vCPUs (AMD EPYC).", "Our DFT code, r²SCAN DFPT Γ-point phonons with their ground state (8 atoms, 32 k-points): 21 min on 4 vCPUs (AMD EPYC)."]}}